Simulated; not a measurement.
{"formula": "Zr3Pd3Bi4", "space_group": "I-43d", "property": "orbital make-up of the electronic states", "method": {"name": "r²SCAN, with Löwdin's projections of the states", "program": "our DFT code", "known_error": "In our tests on 61 crystals, our DFT code and VASP agreed within 0.05 eV on a centre and 1 point on a share nine times in ten, but another choice of orbitals often changes a share by 10 to 60% of itself, and typically moves a centre by 0.1 eV, or by 0.3 for an early metal's d and 0.7 for a metal's p."}, "notes": ["Our DFT code projects the states on free atoms' orbitals, made orthogonal by Löwdin's method, and our own script averages over energy, so counts and shares are approximate.", "A shell's centre is the mean energy of the middle 80% of its filled states, over all its element's atoms, and its marks are the means around their 10% and 90% points. Its count includes its share of the bonds, so a formally empty shell has one too.", "Energies are from the valence-band top, and states are counted down to −12 eV, or −17 for Zr 4d, Bi 6s and Bi 6p. A shell may have gaps between its marks, so its centre is a mean and needn't be a level. Weight in a distant band can pull a mark far out, and the centre too.", "The shares of the highest filled and the lowest empty state are means over any states that are degenerate with them. Those within 0.3 eV can differ, since a flatter band nearby can outweigh that state.", "The rest of the states lies in shells that aren't named, such as most elements' outer s, or in no orbital, as between the atoms. Most metals' empty p shells aren't projected on, so their neighbours' counts and shares take in part of that weight.", "These states are calculated without spin–orbit coupling, which would split Bi 6p.", "The remaining notes are on the crystal's structure and ground state.", "With spin–orbit coupling a gap in r²SCAN is usually too narrow, so it needn't be nearer the real one than the gap without."], "caution": "The crystal's structure or ground state is in some doubt; see the notes after the results.", "values": {"filled_shells": {"Zr 4d": {"electrons_per_atom": 2.9, "centre_eV": -1.97, "lower_mark_eV": -5.6, "upper_mark_eV": -0.3}, "Pd 4d": {"electrons_per_atom": 9.3, "centre_eV": -3.62, "lower_mark_eV": -4.9, "upper_mark_eV": -2.1}, "Bi 6s": {"electrons_per_atom": 1.7, "centre_eV": -11.14, "lower_mark_eV": -12.1, "upper_mark_eV": -6.0}, "Bi 6p": {"electrons_per_atom": 3.5, "centre_eV": -2.98, "lower_mark_eV": -5.4, "upper_mark_eV": -0.6}}, "shares_within_0.3_eV_of_the_valence_band_top_percent": {"Zr 4d": 41, "Bi 6p": 41, "Pd 4d": 9, "Bi 6s": 1, "the rest": 8}, "shares_within_0.3_eV_of_the_conduction_band_bottom_percent": {"Zr 4d": 69, "Pd 4d": 11, "Bi 6p": 9, "Bi 6s": 3, "the rest": 9}, "shares_of_the_highest_filled_state_percent": {"Bi 6p": 50, "Zr 4d": 28, "Pd 4d": 6, "Bi 6s": 2, "the rest": 14}, "shares_of_the_lowest_empty_state_percent": {"Zr 4d": 68, "Pd 4d": 16, "Bi 6p": 9, "the rest": 7}}, "structure": {"cell": {"a": 9.62}, "sites": [["Zr", "12a", 0.375, 0, 0.25], ["Pd", "12b", 0.875, 0, 0.25], ["Bi", "16c", 0.0921, 0.0921, 0.0921]], "relaxed_in": "r²SCAN", "starting_structure": "a calculated one from the Alexandria database"}, "ground_state": {"method": "r²SCAN", "program": "our DFT code", "energy_above_hull_meV_per_atom": 85, "magnetic_order": "none"}, "notes_on_the_results": {"notes": ["The remaining notes are on the crystal's structure and ground state.", "The ground state's band edges weren't searched for again with spin–orbit coupling, so its gap with that may be too wide.", "Spin–orbit coupling narrows the gap in r²SCAN little, if at all. In our tests on such compounds of Pb, Bi or Po, that gap was typically 20 to 30% narrower than HSE06's, which may itself be too wide."]}, "run_times": {"this_property": ["Our DFT code, r²SCAN single point with density of states (20 atoms, 5×5×5 k-mesh, 8×8×8 k-mesh for the density of states): 83 s on 16 vCPUs (Intel Xeon)."]}}